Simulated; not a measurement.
{"title": "an adsorbed MoO₂F taking F from the terrace, and leaving as MoO₂F₂, on Mo(110) with 4 F on the cell's terrace", "sort": "a metal adatom's uptake of a ligand, and its desorption", "process": "chemical etching, by neutral molecules or atoms in a vacuum, with no ions, light or solvent", "equation": "*MoO₂F + *F → MoO₂F₂(g)", "notation": "A star marks an atom or group that is bound to the metal, and (g) one molecule in the gas. The adatom is written with every ligand that touches it, whether or not that also touches the terrace.", "surface": "Mo(110), with one Mo adatom as *MoO₂F, and 4 further F on the terrace in each cell (3.6 per nm²). A learned potential relaxed 240 arrangements, and DFT 3 of the lowest that have just those ligands on the adatom, a further F near it and a whole terrace. The lowest that kept those ligands and the terrace in DFT began the search for paths. But the energies count from a form that r²SCAN+rVV10 puts about 0.50 eV lower. It came from a later check, which compared the minima that DFT had already met with any new ones that a learned potential proposed and DFT relaxed, with the further F at any distance. Another may be lower still.", "series": [{"series": "A metal's adatom takes a ligand from the terrace and desorbs (the element that it takes: F; the atoms of that element that it already has: 1; its other ligands, which are O atoms: 2; the atoms of that element on the cell's terrace: 4)", "what_changes": "the metal and its face", "here": "Mo on Mo(110)"}, {"series": "A metal's adatom takes a ligand from the terrace and desorbs (the metal and its face: Mo on Mo(110); the atoms of that element that it already has: 1; its other ligands, which are O atoms: 2; the atoms of that element on the cell's terrace: 4)", "what_changes": "the element that it takes", "here": "F"}, {"series": "A metal's adatom takes a ligand from the terrace and desorbs (the metal and its face: Mo on Mo(110); the element that it takes: F; its other ligands, which are O atoms: 2; the atoms of that element on the cell's terrace: 4)", "what_changes": "the atoms of that element that it already has", "here": 1}, {"series": "A metal's adatom takes a ligand from the terrace and desorbs (the metal and its face: Mo on Mo(110); the element that it takes: F; the atoms of that element that it already has: 1; the atoms of that element on the cell's terrace: 4)", "what_changes": "its other ligands, which are O atoms", "here": 2}, {"series": "A metal's adatom takes a ligand from the terrace and desorbs (the metal and its face: Mo on Mo(110); the element that it takes: F; the atoms of that element that it already has: 1; its other ligands, which are O atoms: 2)", "what_changes": "the atoms of that element on the cell's terrace", "here": 4}], "method": {"slab": "The slab was cut from the bulk crystal, with 4 atomic layers. The lowest 2 are held at the bulk's places. For this record DFT relaxed all but the 32 held atoms of the slab's 72 (Mo₆₅O₂F₅), in a periodic cell of 10.89 by 10.89 Å at 109° (1.12 nm²) that is 22.5 Å high.", "dft": "Plane-wave PAW DFT, with a cutoff of 570 eV (around which the plane waves fade out), a 3×3 mesh of k-points centred on Γ, Gaussian smearing of 0.2 eV and a dipole correction. Each gas is one molecule in a box, at the same cutoff. Structures were converged on r²SCAN+rVV10's own forces, to 0.03 eV/Å unless a doubt says otherwise, by our optimiser, in which a learned potential only chooses the next point. Each energy is then a single point with a search for lower electronic states, magnetic ones included. The values in rev-vdW-DF2 and RPBE are such single points on r²SCAN+rVV10's structures, and not those methods' own minima or saddles. RPBE has no dispersion term, so can put a state that dispersion binds, as it does a large adsorbed molecule, far too high.", "search": "Paths were searched with the potential PET-MAD (PET-MAD-S 1.6, learned from r²SCAN without spin), with D3(BJ) added. From 2 choices of reacting atoms it relaxed 376 poses with the bonds half made, tried to climb from 0 of them to saddles, and drove the bonds from 40 other starts, and found 39 paths, repeats included. The choices were of these sorts: with F pulled along the terrace; with F pulled off the terrace. 5 of the lowest paths were then tried in DFT. Each saddle has a negative curvature in DFT, and was followed down on both sides. A lower path, or another reaction altogether, may exist. Beside those counts, a second search from 40 new starts, with another learned potential, offered DFT three further paths. DFT's choice at that stage came from it. A further search with the first potential set a terrace's F down all around the group, and pulled it in from 3 places where it came to rest. That gave no path, or none that looked clearly better, for DFT to follow. The path from those searches leaves out a move of over 1 Å on the terrace. So a learned potential tried 261 hops, turns and uptakes, in search of a whole route, with any minima that the terrace's symmetry or an exchange of like atoms relates taken as one. DFT sized 3 routes, by a few steps of relaxation at new minima, and across the proposed modes of new saddles. The record gives the best that DFT then followed, with each saddle converged and followed down on both sides. Not every saddle's vibrations were calculated, and at those without, only a few directions were tested for a second negative curvature.", "zero_point_terms": "They are harmonic, from the vibrations of 8 atoms at and around the reacting bonds, with all the others held.", "warnings": "The optimiser's points go through the program's interface for dynamics, which can warn of a trajectory's energy whenever the search jumps to an unrelated structure. A real change of electronic state at a given structure shows against its single point, and is then listed as a doubt."}, "known_errors": ["This sort of step hasn't been checked against measurements. In a related check of 14 measured bonds of H, O, Cl and I atoms to metals, r²SCAN+rVV10 overbound by a mean 12% (28% in the four with a halogen), where RPBE erred by 5%.", "In 25 such steps whose site and path were searched again, from other seeds and harder, the barrier moved by a mean 0.09 eV (16%). It fell by 0.1 to 0.2 eV in four, and rose by 0.1 to 0.5 eV in six. ", "Energies are electronic ones, extrapolated to no smearing, with no zero-point, thermal or entropy terms and no spin–orbit coupling. They hold for this slab and coverage, and the slab's size wasn't varied for this case.", "The adatom stands for one that a step edge, an ion or earlier etching has supplied, and the cost of making it isn't included. Real metals often etch through a thicker reacted layer, or as dimers and trimers, which weren't calculated."], "doubts": ["Some of these results are doubtful; see the notes after them."], "reacting_bonds": {"mechanism_searched": "The adatom binds one more F, which may also stay bound to the terrace. The path ends at the adsorbed MoO₂F₂, if that has a minimum, and the desorption is then given only as an energy.", "bonds_to_form": ["Mo65–F69"], "bonds_free_to_break_or_stay": ["Mo55–F69", "Mo59–F69", "Mo60–F69"]}, "outcome": "7 saddles were found on the path. The step's largest rise is from the surface before the step to the products apart. The path's end is barely a minimum, and would hardly last. At the path's end the new ligand is on 1 terrace atom.", "values": [{"quantity": "barrier", "definition": "The energy of saddle 7 less that of the surface before the step. It's the path's largest rise from a minimum to a later saddle.", "eV": {"r²SCAN+rVV10": 0.9, "rev-vdW-DF2": 0.78, "RPBE": 0.79}, "agreement": "The slab's 2 methods with dispersion span 0.12 eV, or 13% of r²SCAN+rVV10's value.", "zero_point_term_to_add_eV": {"r²SCAN+rVV10": -0.01}}, {"quantity": "reverse barrier", "definition": "The energy of saddle 7 less that of the path's end. It's the largest such rise on the way back from the path's end, from a minimum that has the new bond, and before any clearly lower one that lacks it.", "eV": {"r²SCAN+rVV10": 0.0, "rev-vdW-DF2": 0.03, "RPBE": 0.04}, "agreement": "The slab's 2 methods with dispersion span 0.03 eV.", "zero_point_term_to_add_eV": {"r²SCAN+rVV10": -0.01}}, {"quantity": "largest rise", "definition": "Each method's own largest rise from one state to a later one, between the reactants and the products, among the states that it calculated. In r²SCAN+rVV10 it's from the surface before the step to the products apart.", "eV": {"r²SCAN+rVV10": 5.14, "rev-vdW-DF2": 4.47, "RPBE": 2.73}, "agreement": "The slab's 2 methods with dispersion span 0.67 eV, or 13% of r²SCAN+rVV10's value.", "zero_point_term_to_add_eV": {"r²SCAN+rVV10": 0.02}}, {"quantity": "reaction energy", "definition": "The energy of the products apart less that of the surface before the step. It's negative where the step releases energy. The surface after is the lowest of 3 relaxed forms.", "eV": {"r²SCAN+rVV10": 5.14, "rev-vdW-DF2": 4.47, "RPBE": 2.73}, "agreement": "The slab's 2 methods with dispersion agree on the sign, and span 0.67 eV, or 13% of r²SCAN+rVV10's value. RPBE, without dispersion, has the same sign as r²SCAN+rVV10.", "zero_point_term_to_add_eV": {"r²SCAN+rVV10": 0.02}}, {"quantity": "reaction energy before anything leaves", "definition": "The energy of the path's end less that of the surface before the step. The path's end may not be the adsorbed product's lowest form.", "eV": {"r²SCAN+rVV10": 0.9, "rev-vdW-DF2": 0.75, "RPBE": 0.75}, "agreement": "The slab's 2 methods with dispersion agree on the sign, and span 0.15 eV, or 17% of r²SCAN+rVV10's value. RPBE, without dispersion, has the same sign as r²SCAN+rVV10.", "zero_point_term_to_add_eV": {"r²SCAN+rVV10": 0.0}}, {"quantity": "desorption energy of what leaves", "definition": "The energy of the products apart less that of the path's end. It includes the surface's relaxation afterwards, and no barrier to it was searched for. The path's end may not be the adsorbed product's lowest form.", "eV": {"r²SCAN+rVV10": 4.24, "rev-vdW-DF2": 3.71, "RPBE": 1.98}, "agreement": "The slab's 2 methods with dispersion agree on the sign, and span 0.53 eV, or 13% of r²SCAN+rVV10's value. RPBE, without dispersion, has the same sign as r²SCAN+rVV10.", "zero_point_term_to_add_eV": {"r²SCAN+rVV10": 0.02}}, {"quantity": "reaction energy to the lowest adsorbed product found", "definition": "The energy of the lowest adsorbed product found, less that of the surface before the step. It came from a later check, which compared the minima that DFT had already met with any new ones that a learned potential proposed and DFT relaxed. No path to it is given. In it the adatom is on 4 terrace atoms, and has F at 1.88 Å (clear of the terrace), F at 1.88 Å (clear of the terrace), O at 2.10 Å (on 3 terrace atoms) and O at 2.10 Å (on 3 terrace atoms).", "eV": {"r²SCAN+rVV10": 0.4, "rev-vdW-DF2": 0.26, "RPBE": 0.11}, "agreement": "The slab's 2 methods with dispersion agree on the sign, and span 0.14 eV, or 35% of r²SCAN+rVV10's value. RPBE, without dispersion, has the same sign as r²SCAN+rVV10."}, {"quantity": "desorption energy from the lowest adsorbed product found", "definition": "The energy of the products apart less that of this adsorbed product. No barrier to it was searched for.", "eV": {"r²SCAN+rVV10": 4.74, "rev-vdW-DF2": 4.2, "RPBE": 2.62}, "agreement": "The slab's 2 methods with dispersion agree on the sign, and span 0.54 eV, or 11% of r²SCAN+rVV10's value. RPBE, without dispersion, has the same sign as r²SCAN+rVV10."}], "rate_constants": {"about": "log₁₀ of rates in s⁻¹ over one saddle at one site, by harmonic transition-state theory. Each takes its method's energies, and r²SCAN+rVV10's quantum vibrations of the atoms that the zero-point terms cover, with those under 50 cm⁻¹ raised to that. The spread is that of the methods with dispersion. It isn't the whole error, since tunnelling, other paths, anharmonic motion and the other atoms' entropy are left out. None is given where a barrier is too low for the theory, or from a molecule that the method binds by under 3kT. They haven't been checked against measurements, and aren't rates of growth or etching.", "tables": [{"of": "From the surface before the step over saddle 7. The products lie above this saddle, so the whole step can be far slower.", "rates": [{"celsius": 25, "log10_per_second": {"r²SCAN+rVV10": -2.8, "rev-vdW-DF2": -0.8, "RPBE": -0.9}, "spread_in_decades": 2.0}, {"celsius": 250, "log10_per_second": {"r²SCAN+rVV10": 3.7, "rev-vdW-DF2": 4.9, "RPBE": 4.8}, "spread_in_decades": 1.2}, {"celsius": 600, "log10_per_second": {"r²SCAN+rVV10": 7.2, "rev-vdW-DF2": 7.9, "RPBE": 7.8}, "spread_in_decades": 0.7}]}]}, "notes": ["Where two minima follow each other on the path, the saddle between them wasn't located. They can differ in conformation or in bonding.", "In the surface after the step the other adsorbed F atoms are in the lowest arrangement that was relaxed for this record, so the energies to the gas include their rearranging."], "states": {"about": "All of these are r²SCAN+rVV10's, unless a key names another method. An atom's number is its place in the cell, and a bonded neighbour is any atom within about 1.3 times the sum of the covalent radii, which at a saddle can be a mere contact. Energies count from the surface before the step, with any arriving gas far away. An imaginary wavenumber is from DFT's curvature along a direction that the optimiser's model gave, so its size is a lower limit. Where a molecule has no bound empty level, its LUMO is a state of its box. A d band's centre is taken from 10 eV below the Fermi level to 5 eV above. The dipole is the whole cell's, and is positive where its positive end is on top.", "in_order": [{"state": "the surface before the step", "is": "a minimum", "energy_eV": 0.0, "lengths_Å": {"Mo65–F69": 5.51, "Mo55–F69": 2.25, "Mo59–F69": 3.39, "Mo60–F69": 2.23}, "bonded_neighbours_Å": {"Mo55": "F72 2.13, F69 2.25, 10 Mo at 2.51 to 3.30", "Mo59": "F72 2.23, 10 Mo at 2.52 to 3.20", "Mo60": "F69 2.23, 10 Mo at 2.59 to 3.30", "Mo65": "F68 1.89, O66 2.08, O67 2.22, Mo49 2.48, Mo64 2.49, Mo61 2.78, Mo52 2.91", "F69": "Mo56 2.14, Mo60 2.23, Mo55 2.25"}, "bader_charges_e": {"Mo55": 0.4, "Mo59": 0.18, "Mo60": 0.16, "Mo65": 1.09, "F69": -0.74}, "work_function_eV": 5.2, "d_band_centres_from_the_fermi_level_eV": {"Mo55": -0.5, "Mo59": -0.39, "Mo60": -0.42, "Mo65": -0.18}, "dipole_e_Å": -0.25}, {"state": "the path's start", "is": "a minimum", "energy_eV": 0.0, "lengths_Å": {"Mo65–F69": 5.51, "Mo55–F69": 2.25, "Mo59–F69": 3.39, "Mo60–F69": 2.23}}, {"state": "intermediate 1", "is": "a minimum", "energy_eV": 0.54, "lengths_Å": {"Mo65–F69": 5.32, "Mo55–F69": 2.26, "Mo59–F69": 3.42, "Mo60–F69": 2.26}, "other_bonds_since_the_reactants": "Mo50–O67 and Mo61–O67 parted"}, {"state": "saddle 1", "is": "a saddle", "energy_eV": 0.59, "lengths_Å": {"Mo65–F69": 5.43, "Mo55–F69": 2.26, "Mo59–F69": 3.42, "Mo60–F69": 2.25}, "angles_deg": {"Mo55–F69–Mo65": 121, "Mo59–F69–Mo65": 63, "Mo60–F69–Mo65": 46}, "imaginary_wavenumber_per_cm": 110, "bonded_neighbours_Å": {"Mo55": "F72 2.14, F69 2.26, 10 Mo at 2.54 to 3.25", "Mo59": "F72 2.23, 10 Mo at 2.50 to 3.18", "Mo60": "F69 2.25, 10 Mo at 2.59 to 3.25", "Mo65": "O67 1.85, O66 1.97, F68 1.86, Mo64 2.55, Mo49 2.71, Mo61 2.98, Mo52 3.07", "F69": "Mo56 2.13, Mo60 2.25, Mo55 2.26"}, "bader_charges_e": {"Mo55": 0.38, "Mo59": 0.2, "Mo60": 0.15, "Mo65": 1.42, "F69": -0.74}, "work_function_eV": 4.86, "dipole_e_Å": -0.03, "other_bonds_since_the_reactants": "Mo50–O67 and Mo61–O67 parted"}, {"state": "intermediate 2", "is": "a minimum", "energy_eV": 0.22, "lengths_Å": {"Mo65–F69": 5.5, "Mo55–F69": 2.25, "Mo59–F69": 3.39, "Mo60–F69": 2.24}, "other_bonds_since_the_reactants": "Mo52–O67 and Mo53–O67 formed, and Mo50–O67 and Mo61–O67 parted"}, {"state": "saddle 2", "is": "a saddle", "energy_eV": 0.45, "lengths_Å": {"Mo65–F69": 5.48, "Mo55–F69": 2.25, "Mo59–F69": 3.41, "Mo60–F69": 2.23}, "angles_deg": {"Mo55–F69–Mo65": 121, "Mo59–F69–Mo65": 64, "Mo60–F69–Mo65": 44}, "imaginary_wavenumber_per_cm": 156, "bonded_neighbours_Å": {"Mo55": "F72 2.14, F69 2.25, 10 Mo at 2.56 to 3.23", "Mo59": "F72 2.19, 10 Mo at 2.49 to 3.26", "Mo60": "F69 2.23, 10 Mo at 2.61 to 3.23", "Mo65": "F68 1.87, O67 2.12, O66 2.15, Mo64 2.48, Mo49 2.51, Mo61 2.86, Mo52 3.05", "F69": "Mo56 2.13, Mo60 2.23, Mo55 2.25"}, "bader_charges_e": {"Mo55": 0.39, "Mo59": 0.2, "Mo60": 0.15, "Mo65": 1.12, "F69": -0.74}, "work_function_eV": 4.84, "dipole_e_Å": -0.02, "other_bonds_since_the_reactants": "Mo52–O67 and Mo53–O67 formed, and Mo50–O67, Mo61–O67 and Mo63–F71 parted"}, {"state": "intermediate 3", "is": "a minimum", "energy_eV": 0.25, "lengths_Å": {"Mo65–F69": 5.49, "Mo55–F69": 2.26, "Mo59–F69": 3.41, "Mo60–F69": 2.24}, "other_bonds_since_the_reactants": "Mo50–F71, Mo52–O67 and Mo53–O67 formed, and Mo50–O67, Mo61–O67 and Mo63–F71 parted"}, {"state": "saddle 3", "is": "a saddle", "energy_eV": 0.56, "lengths_Å": {"Mo65–F69": 5.53, "Mo55–F69": 2.28, "Mo59–F69": 3.46, "Mo60–F69": 2.3}, "angles_deg": {"Mo55–F69–Mo65": 115, "Mo59–F69–Mo65": 64, "Mo60–F69–Mo65": 45}, "imaginary_wavenumber_per_cm": 83, "bonded_neighbours_Å": {"Mo55": "F72 2.14, F69 2.28, 10 Mo at 2.61 to 3.19", "Mo59": "10 Mo at 2.57 to 3.19", "Mo60": "F69 2.30, 10 Mo at 2.61 to 3.14", "Mo65": "F68 1.87, O67 2.12, O66 2.15, Mo64 2.49, Mo49 2.52, Mo61 2.84, Mo52 3.05", "F69": "Mo56 2.12, Mo55 2.28, Mo60 2.30"}, "bader_charges_e": {"Mo55": 0.41, "Mo59": -0.03, "Mo60": 0.15, "Mo65": 1.13, "F69": -0.74}, "work_function_eV": 4.91, "dipole_e_Å": -0.07, "other_bonds_since_the_reactants": "Mo50–F71, Mo52–O67 and Mo53–O67 formed, and Mo50–O67, Mo59–F72, Mo61–O67 and Mo63–F71 parted"}, {"state": "intermediate 4", "is": "a minimum", "energy_eV": 0.54, "lengths_Å": {"Mo65–F69": 5.55, "Mo55–F69": 2.27, "Mo59–F69": 3.47, "Mo60–F69": 2.33}, "other_bonds_since_the_reactants": "Mo50–F71, Mo50–F72, Mo52–O67 and Mo53–O67 formed, and Mo50–O67, Mo59–F72, Mo61–O67 and Mo63–F71 parted"}, {"state": "saddle 4", "is": "a saddle", "energy_eV": 0.71, "lengths_Å": {"Mo65–F69": 5.56, "Mo55–F69": 2.27, "Mo59–F69": 3.48, "Mo60–F69": 2.34}, "angles_deg": {"Mo55–F69–Mo65": 111, "Mo59–F69–Mo65": 63, "Mo60–F69–Mo65": 44}, "imaginary_wavenumber_per_cm": 162, "bonded_neighbours_Å": {"Mo55": "F72 2.18, F69 2.27, 10 Mo at 2.61 to 3.37", "Mo59": "10 Mo at 2.59 to 3.18", "Mo60": "F69 2.34, 10 Mo at 2.60 to 3.13", "Mo65": "F68 1.87, O67 2.11, O66 2.14, Mo64 2.50, Mo49 2.52, Mo61 2.84, Mo52 3.02", "F69": "Mo56 2.11, Mo55 2.27, Mo60 2.34"}, "bader_charges_e": {"Mo55": 0.37, "Mo59": -0.03, "Mo60": 0.16, "Mo65": 1.15, "F69": -0.74}, "work_function_eV": 4.91, "dipole_e_Å": -0.07, "other_bonds_since_the_reactants": "Mo50–F71, Mo50–F72, Mo52–O67 and Mo53–O67 formed, and Mo50–O67, Mo51–F71, Mo59–F72, Mo61–O67 and Mo63–F71 parted"}, {"state": "intermediate 5", "is": "a minimum", "energy_eV": 0.22, "lengths_Å": {"Mo65–F69": 5.63, "Mo55–F69": 2.26, "Mo59–F69": 3.41, "Mo60–F69": 2.33}, "bonded_neighbours_Å": {"Mo55": "F69 2.26, F72 2.28, 10 Mo at 2.56 to 3.25", "Mo59": "10 Mo at 2.60 to 3.17", "Mo60": "F69 2.33, 10 Mo at 2.57 to 3.16", "Mo65": "F68 1.87, O67 2.11, O66 2.12, Mo64 2.52, Mo49 2.52, Mo61 2.81, Mo52 3.01", "F69": "Mo56 2.12, Mo55 2.26, Mo60 2.33"}, "bader_charges_e": {"Mo55": 0.36, "Mo59": -0.04, "Mo60": 0.15, "Mo65": 1.17, "F69": -0.74}, "work_function_eV": 4.89, "dipole_e_Å": -0.05, "other_bonds_since_the_reactants": "Mo50–F71, Mo50–F72, Mo51–F72, Mo52–O67, Mo53–O67 and Mo61–F71 formed, and Mo50–O67, Mo51–F71, Mo54–F72, Mo59–F72, Mo61–O67 and Mo63–F71 parted"}, {"state": "saddle 5", "is": "a saddle", "energy_eV": 0.43, "lengths_Å": {"Mo65–F69": 5.7, "Mo55–F69": 2.23, "Mo59–F69": 3.41, "Mo60–F69": 2.37}, "angles_deg": {"Mo55–F69–Mo65": 114, "Mo59–F69–Mo65": 63, "Mo60–F69–Mo65": 43}, "imaginary_wavenumber_per_cm": 76, "bonded_neighbours_Å": {"Mo55": "F69 2.23, F72 2.27, 10 Mo at 2.63 to 3.19", "Mo59": "10 Mo at 2.57 to 3.17", "Mo60": "F69 2.37, 10 Mo at 2.57 to 3.16", "Mo65": "F68 1.86, O66 2.10, O67 2.11, Mo49 2.51, Mo64 2.53, Mo61 2.84, Mo52 3.02", "F69": "Mo56 2.12, Mo55 2.23, Mo60 2.37"}, "bader_charges_e": {"Mo55": 0.38, "Mo59": 0.05, "Mo60": 0.14, "Mo65": 1.18, "F69": -0.74}, "work_function_eV": 4.94, "dipole_e_Å": -0.08, "other_bonds_since_the_reactants": "Mo50–F71, Mo50–F72, Mo51–F72, Mo52–O67, Mo53–O67 and Mo61–F71 formed, and Mo50–O67, Mo51–F71, Mo53–F70, Mo54–F72, Mo59–F72, Mo61–O67 and Mo63–F71 parted"}, {"state": "intermediate 6", "is": "a minimum", "energy_eV": 0.4, "lengths_Å": {"Mo65–F69": 5.71, "Mo55–F69": 2.23, "Mo59–F69": 3.4, "Mo60–F69": 2.38}, "other_bonds_since_the_reactants": "Mo50–F71, Mo50–F72, Mo51–F72, Mo52–O67, Mo53–O67, Mo59–F70 and Mo61–F71 formed, and Mo50–O67, Mo51–F71, Mo53–F70, Mo54–F72, Mo59–F72, Mo61–O67 and Mo63–F71 parted"}, {"state": "saddle 6", "is": "a saddle", "energy_eV": 0.78, "lengths_Å": {"Mo65–F69": 5.25, "Mo55–F69": 2.21, "Mo59–F69": 2.62, "Mo60–F69": 2.18}, "angles_deg": {"Mo55–F69–Mo65": 139, "Mo59–F69–Mo65": 73, "Mo60–F69–Mo65": 52}, "imaginary_wavenumber_per_cm": 184, "bonded_neighbours_Å": {"Mo55": "F69 2.21, F72 2.30, 10 Mo at 2.63 to 3.31", "Mo59": "F70 2.32, 10 Mo at 2.62 to 3.19", "Mo60": "F69 2.18, 10 Mo at 2.57 to 3.31", "Mo65": "F68 1.87, O66 2.10, O67 2.11, Mo49 2.50, Mo64 2.54, Mo61 2.84, Mo52 3.01", "F69": "Mo60 2.18, Mo55 2.21"}, "bader_charges_e": {"Mo55": 0.36, "Mo59": 0.22, "Mo60": 0.17, "Mo65": 1.17, "F69": -0.75}, "work_function_eV": 4.87, "dipole_e_Å": -0.04, "other_bonds_since_the_reactants": "Mo50–F71, Mo50–F72, Mo51–F72, Mo52–O67, Mo53–O67, Mo59–F70 and Mo61–F71 formed, and Mo50–O67, Mo51–F71, Mo53–F70, Mo54–F72, Mo56–F69, Mo59–F72, Mo61–O67 and Mo63–F71 parted"}, {"state": "intermediate 7", "is": "a minimum", "energy_eV": 0.43, "lengths_Å": {"Mo65–F69": 5.03, "Mo55–F69": 2.27, "Mo59–F69": 2.11, "Mo60–F69": 2.39}, "other_bonds_since_the_reactants": "Mo50–F71, Mo50–F72, Mo51–F72, Mo52–O67, Mo53–O67, Mo59–F70 and Mo61–F71 formed, and Mo50–O67, Mo51–F71, Mo53–F70, Mo54–F72, Mo56–F69, Mo59–F72, Mo61–O67 and Mo63–F71 parted"}, {"state": "saddle 7", "is": "a saddle", "energy_eV": 0.9, "lengths_Å": {"Mo65–F69": 2.25, "Mo55–F69": 4.84, "Mo59–F69": 3.55, "Mo60–F69": 2.47}, "angles_deg": {"Mo55–F69–Mo65": 152, "Mo59–F69–Mo65": 122, "Mo60–F69–Mo65": 128}, "imaginary_wavenumber_per_cm": 38, "bonded_neighbours_Å": {"Mo55": "F72 2.27, 10 Mo at 2.63 to 3.16", "Mo59": "F70 2.31, 10 Mo at 2.57 to 3.17", "Mo60": "F69 2.47, 10 Mo at 2.59 to 3.17", "Mo65": "F68 1.87, F69 2.25, O66 2.07, O67 2.10, Mo49 2.52, Mo64 2.52, Mo61 2.90, Mo52 2.91", "F69": "Mo64 2.21, Mo65 2.25, Mo60 2.47"}, "bader_charges_e": {"Mo55": 0.17, "Mo59": 0.15, "Mo60": 0.13, "Mo65": 1.36, "F69": -0.74}, "work_function_eV": 5.02, "dipole_e_Å": -0.13, "other_bonds_since_the_reactants": "Mo50–F71, Mo50–F72, Mo51–F72, Mo52–O67, Mo53–O67, Mo59–F70, Mo61–F71 and Mo64–F69 formed, and Mo50–O67, Mo51–F71, Mo53–F70, Mo54–F72, Mo56–F69, Mo59–F72, Mo61–O67 and Mo63–F71 parted"}, {"state": "the path's end", "is": "a minimum", "energy_eV": 0.9, "lengths_Å": {"Mo65–F69": 2.09, "Mo55–F69": 5.15, "Mo59–F69": 3.8, "Mo60–F69": 2.85}, "bonded_neighbours_Å": {"Mo55": "F72 2.26, 10 Mo at 2.64 to 3.15", "Mo59": "F70 2.31, 10 Mo at 2.58 to 3.16", "Mo60": "10 Mo at 2.59 to 3.20", "Mo65": "F68 1.88, F69 2.09, O66 2.08, O67 2.11, Mo49 2.51, Mo64 2.54, Mo52 2.86, Mo61 2.97", "F69": "Mo65 2.09, Mo64 2.26"}, "bader_charges_e": {"Mo55": 0.17, "Mo59": 0.14, "Mo60": 0.05, "Mo65": 1.4, "F69": -0.72}, "work_function_eV": 5.07, "dipole_e_Å": -0.16, "other_bonds_since_the_reactants": "Mo50–F71, Mo50–F72, Mo51–F72, Mo52–O67, Mo53–O67, Mo59–F70, Mo61–F71 and Mo64–F69 formed, and Mo50–O67, Mo51–F71, Mo53–F70, Mo54–F72, Mo56–F69, Mo59–F72, Mo61–O67 and Mo63–F71 parted"}, {"state": "the surface after the step", "is": "a minimum", "bonded_neighbours_Å": {"Mo55": "10 Mo at 2.59 to 3.15", "Mo59": "F70 2.30, 10 Mo at 2.58 to 3.19", "Mo60": "F70 2.12, 10 Mo at 2.55 to 3.18"}, "bader_charges_e": {"Mo55": -0.06, "Mo59": 0.13, "Mo60": 0.23}, "work_function_eV": 4.74, "dipole_e_Å": 0.06}, {"state": "the leaving gas", "is": "a molecule of MoO₂F₂", "lengths_Å": {"Mo65–F69": 1.84}, "bonded_neighbours_Å": {"Mo65": "O67 1.68, O66 1.68, F69 1.84, F68 1.84", "F69": "Mo65 1.84"}, "bader_charges_e": {"Mo65": 2.76, "F69": -0.61}, "homo_lumo_gap_eV": {"r²SCAN+rVV10": 4.68}}]}, "structures": {"about": "Positions in Å of the reacting groups and the atoms that hold them, with the vacuum along +z. The minima and saddles are r²SCAN+rVV10's. The slab is periodic in its plane, so two bonded atoms may be printed a cell apart.", "the path's start": "Mo49 3.74 5.08 12.57; Mo50 2.81 7.60 12.71; Mo52 4.59 2.56 12.68; Mo53 6.44 5.08 12.61; Mo55 -2.82 -0.05 12.66; Mo56 7.18 2.64 12.61; Mo59 0.15 -0.06 12.59; Mo60 -0.88 2.62 12.63; Mo61 0.93 5.16 12.71; Mo63 2.66 0.09 12.74; Mo64 1.70 2.57 12.55; Mo65 2.67 3.85 14.44; O66 3.07 1.87 13.99; O67 2.41 6.00 13.96; F68 2.32 4.16 16.27; F69 -2.38 1.70 14.01", "saddle 1": "Mo49 3.62 5.18 12.63; Mo50 2.81 7.63 12.57; Mo52 4.65 2.52 12.65; Mo53 6.45 5.08 12.61; Mo55 -2.80 -0.02 12.66; Mo56 7.20 2.64 12.61; Mo59 0.14 -0.07 12.60; Mo60 -0.86 2.58 12.62; Mo61 0.95 5.15 12.70; Mo63 2.63 0.06 12.71; Mo64 1.73 2.57 12.55; Mo65 2.64 3.68 14.66; O66 3.02 1.84 14.05; O67 4.30 4.47 14.43; F68 1.52 4.12 16.09; F69 -2.39 1.72 14.03", "saddle 2": "Mo49 3.55 5.19 12.59; Mo50 2.78 7.65 12.62; Mo52 4.70 2.49 12.69; Mo53 6.37 4.97 12.72; Mo55 -2.74 -0.03 12.66; Mo56 7.28 2.60 12.58; Mo59 0.19 -0.06 12.60; Mo60 -0.85 2.58 12.65; Mo61 0.92 5.13 12.66; Mo63 2.67 0.09 12.76; Mo64 1.76 2.60 12.58; Mo65 2.67 3.85 14.52; O66 3.15 1.82 13.98; O67 4.71 4.15 13.99; F68 1.68 4.54 15.94; F69 -2.35 1.70 14.05", "saddle 3": "Mo49 3.54 5.18 12.58; Mo50 2.77 7.64 12.61; Mo52 4.67 2.48 12.70; Mo53 6.33 4.96 12.71; Mo55 -2.64 -0.05 12.67; Mo56 7.27 2.55 12.60; Mo59 0.10 -0.02 12.51; Mo60 -0.89 2.54 12.64; Mo61 0.91 5.11 12.66; Mo63 2.69 0.11 12.72; Mo64 1.72 2.60 12.58; Mo65 2.64 3.85 14.52; O66 3.10 1.82 13.97; O67 4.68 4.14 14.01; F68 1.64 4.56 15.93; F69 -2.43 1.69 14.12", "saddle 4": "Mo49 3.55 5.18 12.57; Mo50 2.72 7.55 12.70; Mo52 4.67 2.49 12.70; Mo53 6.32 4.94 12.72; Mo55 -2.53 -0.01 12.66; Mo56 7.27 2.58 12.60; Mo59 0.08 -0.02 12.51; Mo60 -0.87 2.52 12.63; Mo61 0.92 5.08 12.64; Mo63 2.79 0.05 12.69; Mo64 1.72 2.57 12.56; Mo65 2.65 3.84 14.51; O66 3.11 1.82 13.96; O67 4.68 4.14 14.02; F68 1.67 4.58 15.91; F69 -2.47 1.71 14.14", "saddle 5": "Mo49 3.62 5.18 12.56; Mo50 2.84 7.61 12.68; Mo52 4.66 2.45 12.68; Mo53 6.34 4.98 12.65; Mo55 -2.64 -0.05 12.67; Mo56 7.29 2.56 12.57; Mo59 0.04 0.00 12.50; Mo60 -0.86 2.55 12.63; Mo61 0.94 5.11 12.72; Mo63 2.85 0.05 12.67; Mo64 1.72 2.62 12.59; Mo65 2.75 3.89 14.53; O66 3.10 1.89 13.99; O67 4.77 4.14 13.98; F68 1.85 4.63 15.98; F69 -2.47 1.64 14.11", "saddle 6": "Mo49 3.63 5.18 12.56; Mo50 2.83 7.62 12.69; Mo52 4.66 2.45 12.70; Mo53 6.33 5.03 12.67; Mo55 -2.77 -0.08 12.60; Mo56 7.30 2.53 12.57; Mo59 0.01 -0.01 12.57; Mo60 -0.85 2.62 12.64; Mo61 0.93 5.11 12.72; Mo63 2.82 0.06 12.66; Mo64 1.72 2.63 12.58; Mo65 2.75 3.90 14.53; O66 3.09 1.90 13.99; O67 4.78 4.14 13.99; F68 1.85 4.66 15.97; F69 -1.75 1.23 14.06", "saddle 7": "Mo49 3.64 5.17 12.57; Mo50 2.85 7.61 12.69; Mo52 4.65 2.49 12.69; Mo53 6.31 5.03 12.69; Mo55 -2.73 0.01 12.64; Mo56 7.37 2.52 12.55; Mo59 -0.06 -0.01 12.55; Mo60 -0.89 2.58 12.66; Mo61 0.97 5.15 12.66; Mo63 2.84 0.03 12.65; Mo64 1.70 2.55 12.56; Mo65 2.76 3.78 14.49; O66 3.08 1.81 13.95; O67 4.77 4.21 14.05; F68 2.24 4.90 15.90; F69 0.72 2.83 14.52", "the path's end": "Mo49 3.65 5.17 12.58; Mo50 2.85 7.61 12.68; Mo52 4.67 2.49 12.69; Mo53 6.33 5.04 12.69; Mo55 -2.74 0.01 12.64; Mo56 7.35 2.52 12.55; Mo59 -0.06 -0.01 12.55; Mo60 -0.91 2.56 12.61; Mo61 0.98 5.13 12.67; Mo63 2.84 0.04 12.65; Mo64 1.68 2.56 12.62; Mo65 2.86 3.77 14.51; O66 3.10 1.78 13.93; O67 4.86 4.25 14.03; F68 2.52 4.99 15.89; F69 0.95 2.94 14.73"}, "notes_on_the_results": {"doubts": ["Intermediate 1 lies 0.54 eV above the path's start. No path up to it was converged, so a higher saddle may lie there."]}, "run_times": ["search for an adatom's site with the learned potential PET-MAD and D3(BJ), 2 runs (72 atoms): 736 to 990 s each on 16 vCPUs (AMD EPYC).", "r²SCAN+rVV10 relaxation, with the learned potential PET-MAD choosing the steps, 15 runs (67 to 72 atoms): 145 to 1,281 s each on 16 vCPUs (AMD EPYC, AMD EPYC 9755, Intel Xeon).", "r²SCAN+rVV10 single point, with a search for lower electronic states, 30 runs (67 to 72 atoms): 563 to 3,445 s each on 16 vCPUs (AMD EPYC, AMD EPYC 9755, Intel Xeon, Intel Xeon 6975P-C, Intel Xeon Platinum 8124M, Intel Xeon Platinum 8488C).", "r²SCAN+rVV10 relaxations of a molecule in the DFT code, from several shapes and spins (5 atoms): 360 s on 8 vCPUs (Intel Xeon).", "starts for a second search with the learned potential PET-MAD and D3(BJ), 2 runs (72 atoms): 218 to 319 s each on 8 vCPUs (AMD EPYC).", "searches for saddles and their ends with a learned potential, and not DFT, 7 runs (72 atoms): 16 to 134 s each on one shared H100.", "single points on a second search's paths with the learned potential PET-MAD and D3(BJ), 2 runs (72 atoms): 31 to 95 s each on 4 vCPUs (AMD EPYC).", "search for the step's paths with the learned potential PET-MAD and D3(BJ), 2 runs (72 atoms): 391 to 676 s each on 16 vCPUs (Intel Xeon).", "r²SCAN+rVV10 search for saddles and their ends in the DFT code, with the learned potential PET-MAD choosing the steps, 2 runs (72 atoms): 2,190 to 21,513 s each on 16 vCPUs (AMD EPYC, AMD EPYC 9755).", "relaxations with the learned potential PET-MAD and D3(BJ) (67 atoms): 397 s on 8 vCPUs (AMD EPYC).", "r²SCAN+rVV10 relaxation of a molecule in the DFT code, with the learned potential PET-MAD choosing the steps, 2 runs (5 atoms): 19 to 36 s each on 8 vCPUs (AMD EPYC).", "r²SCAN+rVV10 single point of a molecule in the DFT code, with a search for lower electronic states, 2 runs (5 atoms): 32 to 53 s each on 8 vCPUs (AMD EPYC).", "rev-vdW-DF2 single point of a molecule in the DFT code, with a search for lower electronic states (5 atoms): 31 s on 8 vCPUs (AMD EPYC).", "RPBE single point of a molecule in the DFT code, with a search for lower electronic states (5 atoms): 20 s on 8 vCPUs (AMD EPYC).", "rev-vdW-DF2 single point, with a search for lower electronic states, 3 runs (72 atoms): 549 to 949 s each on 16 vCPUs (AMD EPYC 9755).", "RPBE single point, with a search for lower electronic states, 3 runs (72 atoms): 609 to 774 s each on 16 vCPUs (AMD EPYC 9755).", "rev-vdW-DF2 single points on 3 structures in the DFT code, with a search for lower electronic states (72 atoms): 1,322 s on 16 vCPUs (Intel Xeon 6975P-C).", "RPBE single points on 3 structures in the DFT code, with a search for lower electronic states (72 atoms): 1,361 s on 16 vCPUs (Intel Xeon 6975P-C).", "r²SCAN+rVV10 force constants by finite differences in the DFT code, 7 runs (67 to 72 atoms): 562 to 5,329 s each on 16 vCPUs (AMD EPYC, AMD EPYC 9755, Intel Xeon, Intel Xeon 6975P-C).", "r²SCAN+rVV10 force constants by finite differences in the DFT code (5 atoms): 161 s on 8 vCPUs (AMD EPYC).", "search for paths from an adatom's other sides with the learned potential PET-MAD and D3(BJ) (72 atoms): 357 s on 16 vCPUs (AMD EPYC).", "relaxations with a learned potential, and not DFT (72 atoms): 1 s on one shared H100.", "r²SCAN+rVV10 rough relaxation of a proposed saddle across its mode in the DFT code, with the learned potential PET-MAD choosing the steps, 15 runs (72 atoms): 150 to 315 s each on 16 vCPUs (AMD EPYC 9755).", "r²SCAN+rVV10 rough relaxation of a proposed minimum in the DFT code, with the learned potential PET-MAD choosing the steps, 12 runs (72 atoms): 171 to 343 s each on 16 vCPUs (AMD EPYC 9755).", "rev-vdW-DF2 single points on 8 structures in the DFT code, with a search for lower electronic states (72 atoms): 5,969 s on 16 vCPUs (AMD EPYC 9755).", "RPBE single points on 8 structures in the DFT code, with a search for lower electronic states (72 atoms): 6,389 s on 16 vCPUs (AMD EPYC 9755)."]}